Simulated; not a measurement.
{"formula": "Pd8AlSi2", "space_group": "C2/m", "property": "Bader charges", "method": {"name": "r²SCAN, with Bader's analysis of the density", "program": "our DFT code", "known_error": "In our tests on over 100 crystals, our DFT code's and VASP's mean charges of an element differed by 0.01 e in the median, and by about 0.3 e at most, in perchlorates, where our DFT code's match a calculation with all the electrons."}, "notes": ["Sites are numbered by element in the order of the structure's list, and are given only where an element's atoms differ by 0.05 e or more.", "A Bader charge is not an oxidation state: in a salt it's usually smaller, and in an alloy it also counts how the atoms share the space.", "Our own script averages the atoms' charges, and gives any maximum of the density on a bond between two like atoms of a non-metal or metalloid to those atoms.", "Electrons between the atoms, as in an electride, count as an atom's unless the density has a maximum there."], "values": {"mean_charges_e": {"Pd": -0.48, "Al": 1.88, "Si": 0.99}, "charges_of_unlike_sites_e": {"Pd1": -0.42, "Pd2": -0.53, "Pd3": -0.26, "Pd4": -0.73}, "mean_basin_volumes_Å3": {"Pd": 16.7, "Al": 6.4, "Si": 9.8}}, "structure": {"cell": {"a": 14.395, "b": 3.979, "c": 5.927, "beta": 109.79}, "sites": [["Pd", "4i", 0.0946, 0, 0.4701], ["Pd", "4i", 0.1745, 0, 0.9637], ["Pd", "4i", 0.3037, 0, 0.693], ["Pd", "4i", 0.4695, 0, 0.2229], ["Al", "2a", 0, 0, 0], ["Si", "4i", 0.3194, 0, 0.3096]], "relaxed_in": "r²SCAN", "starting_structure": "a calculated one from the Alexandria database"}, "ground_state": {"method": "r²SCAN", "program": "our DFT code", "energy_above_hull_meV_per_atom": 46, "magnetic_order": "none"}, "run_times": {"this_property": ["Our DFT code, r²SCAN single point with Bader charges (11 atoms, 588 k-points): 16 s on 16 vCPUs (AMD EPYC)."]}}